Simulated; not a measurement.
{"formula": "Co2FeGa", "space_group": "Fm-3m", "property": "a calculation that gave no result", "of": "relaxed structure and ground state", "method": {"name": "r²SCAN-L", "program": "VASP 6.6.1", "in_general": "The crystal is relaxed with density functional theory in VASP, a plane-wave PAW code, using r²SCAN-L, a meta-GGA functional that takes the density's Laplacian in place of the orbitals' kinetic energy, with spin. DFT starts from a learned potential's guess (PET-MAD or PET-OMat) where that lies near the starting structure, and from the starting structure too where the guess goes far. A few collinear magnetic orders are tried wherever a moment survives, and the relaxation keeps the starting symmetry unless such an order lowers it. All this is at 0 K, for perfectly ordered crystals, without zero-point energy, spin–orbit coupling, a Hubbard U or long-range dispersion forces. VASP gives the energies, forces and stresses, and our own optimiser moves the atoms and the cell, with the stress corrected for the finite cutoff. With moments it converges badly in VASP at these settings. In our tests on 16 small magnets a tenth of its runs failed, and only four crystals had a result after four or more hours on 16 CPUs. Four elements that it doesn't take here converged in it to energies that seem too low by over 0.1 eV per atom, and a compound could do the same."}, "notes": ["Its times may leave out other runs that it had begun."], "structure": {"relaxed_in": null, "starting_structure": "a measured one from the Crystallography Open Database", "before_relaxation": {"space_group": "Fm-3m", "cell": {"a": 5.737}, "sites": [["Co", "8c", 0.25, 0.25, 0.25], ["Fe", "4a", 0, 0, 0], ["Ga", "4b", 0.5, 0.5, 0.5]]}}, "notes_on_the_results": {"notes": ["The electrons settled in another state when the bands were calculated."]}, "run_times": {"this_calculation": ["VASP, r²SCAN-L single point, 9 runs (light settings): from 62 s (4 atoms, 8×8×8 k-mesh) to 82 min (8 atoms, 256 k-points, spin-polarised) on 4 vCPUs (AMD EPYC), summing to 2.6 h.", "VASP, r²SCAN-L single point, 3 runs (spin-polarised): from 25 min (8 atoms, 500 k-points) to 52 min (16 atoms, 128 k-points, light settings) on 16 vCPUs (AMD EPYC), summing to 1.9 h.", "The learned potential PET-OMat, finite-difference Hessian to precondition DFT's relaxation, 6 runs: from 7 s (4 atoms) to 16 s (8 atoms) on 4 vCPUs, summing to 60 s.", "VASP, r²SCAN-L relaxation, 6 runs (spin-polarised): from 15 min (4 atoms, 432 k-points, 3 steps) to 45 min (8 atoms, 242 k-points, 3 steps) on 16 vCPUs (AMD EPYC), summing to 3.3 h.", "VASP, r²SCAN-L single point with band energies, 3 runs (4 atoms, 13×13×13 k-mesh, spin-polarised): from 8.3 min to 22 min (both of those: bands at 108 k-points) on 16 vCPUs (AMD EPYC), summing to 46 min.", "Together these used 105 vCPU-hours."]}}